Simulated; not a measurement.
{"formula": "FeCrTeO6", "space_group": "P4_2nm", "property": "electronic permittivity and Born charges", "method": {"name": "HSE06 perturbation theory, with the ions held, on the structure from r²SCAN+U (U = 2.5 eV on Fe and 1 eV on Cr), in its magnetic order", "program": "dft", "known_error": "In our tests of HSE06 on 15 magnetic insulators, beside four in which it gave no value or didn't finish, the electronic permittivity was typically 6% from the measured one, and no crystal's mean error was much over 10%, except in two compounds of Eu, whose values were 20 and 51% too high."}, "notes": ["The indices and the reflectance, at normal incidence, hold well below the gap and above the vibrations, and the polarisability is by Clausius and Mossotti's relation. A single permittivity is a mean over directions, and the single index and the reflectance follow from the mean electronic permittivity. The principal indices are listed lowest first, and the birefringence is their spread.", "Tensors have x along a and y in the plane of a and b, and a Born tensor is that of the atom at its site's listed position, with a row for each direction of the field. An element's sites are numbered in the structure's order.", "The structure's stability wasn't tested in HSE06.", "The values leave out spin–orbit coupling.", "The remaining notes are on the crystal's structure and ground state.", "In our tests on oxides, the gap in r²SCAN with a U missed measured ones by 0.5 eV on average, and was about as often too wide as too narrow.", "r²SCAN+U can choose the wrong magnetic order, or give one to a crystal that really has none."], "values": {"electronic_permittivity": 4.78, "refractive_index": 2.19, "principal_refractive_indices": [2.132, 2.132, 2.293], "birefringence": 0.161, "reflectance_below_the_gap": 0.139, "electronic_polarisability_Å3_per_formula_unit": 12.7, "electronic_permittivity_tensor": [[4.55, 0, 0], [0, 4.55, 0], [0, 0, 5.26]], "born_charges_e": [{"site": "Fe", "mean": 4.09, "tensor": [[3.88, -0.49, 0], [-0.49, 3.88, 0], [0, 0, 4.5]]}, {"site": "Cr", "mean": 3.34, "tensor": [[3.19, -0.6, 0], [-0.6, 3.19, 0], [0, 0, 3.65]]}, {"site": "Te", "mean": 5.75, "tensor": [[5.67, -0.87, 0], [-0.87, 5.67, 0], [0, 0, 5.92]]}, {"site": "O1", "mean": -2.18, "tensor": [[-2.1, -0.84, -0.02], [-0.84, -2.1, -0.02], [-0.05, -0.05, -2.35]]}, {"site": "O2", "mean": -2.26, "tensor": [[-2.24, -1.04, 0.03], [-1.04, -2.24, 0.03], [0.05, 0.05, -2.31]]}, {"site": "O3", "mean": -2.15, "tensor": [[-2.03, -0.83, 0.05], [-0.83, -2.03, 0.05], [-0.13, -0.13, -2.37]]}]}, "structure": {"cell": {"a": 4.592, "c": 9.066}, "sites": [["Fe", "2a", 0, 0, 0], ["Cr", "2a", 0, 0, 0.3295], ["Te", "2a", 0, 0, 0.6645], ["O", "4c", 0.1942, 0.1942, 0.8248], ["O", "4c", 0.202, 0.202, 0.1652], ["O", "4c", 0.1902, 0.1902, 0.5011]], "relaxed_in": "r²SCAN+U (U = 2.5 eV on Fe and 1 eV on Cr)", "starting_structure": "a calculated one from the Materials Project"}, "ground_state": {"method": "r²SCAN+U", "program": "dft", "energy_above_hull_meV_per_atom": 2, "magnetic_order": "ferrimagnetic"}, "run_times": {"this_property": ["HSE06 single point (18 atoms, 32 k-points, spin-polarised): 32 s on 16 vCPUs (AMD EPYC).", "HSE06 DFPT permittivity and Born charges with their ground state (18 atoms, 32 k-points, further k-points of its own for the field's response, spin-polarised): 4.0 min on 32 vCPUs (Intel Xeon).", "Together these used 2.2 vCPU-hours."]}}